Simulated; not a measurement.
{"formula": "Cu2CdSiTeSe3", "space_group": "Cm", "property": "point defect", "of": {"defect": "F on Se's site", "site": ["Se", "4b", 0.3576, 0.2779, 0.2237]}, "method": {"name": "HSE06 supercell at one k-point, with the atoms held where r²SCAN left them after a search in PBEsol, and corrected for its size", "program": "VASP 6.6.1, with our DFT code for the band gap and the permittivities, and pydefect 0.10.1 for the correction", "known_error": "Twenty donors' levels were 0.13 eV from measured ones on average, but the eight deeper than 0.1 eV were 0.3 off and the worst 1.2."}, "notes": ["Charges from +1 to −1 were calculated, in a supercell of 48 atoms whose images lie 10.7 Å apart. There, at one mean-value k-point, away from Γ, VASP relaxed twelve defect structures with PBEsol, and then, with r²SCAN, the best at each charge that the defect held. A relaxation stops, often at its first step in the second functional, once it is predicted to gain under 4 meV more in the first or 8 meV in the second, and that gain is counted. One that runs out of steps may have up to 50 meV left. The size correction (after Kumagai and Oba) uses a static permittivity of 11.2 to 12.0 by axis. Of two sites it is on the one that is lowest at a charge of +1, by 0.08 eV in PBEsol. Its other charges were started only there, and on another site its levels may differ.", "Only the nearest neighbours are listed, so longer bonds may be left out.", "A shallow level's depth isn't the hybrid's own, since the model takes its mass and permittivity from the study in r²SCAN.", "The remaining notes are on the crystal's structure and ground state.", "r²SCAN puts Cu's and Ag's filled d levels too high, so such a compound's gap is typically 0.6 to 1.1 eV too narrow, and can close."], "caution": "Some of these results are doubtful; see the notes after them.", "structure": {"cell": {"a": 8.287, "b": 8.237, "c": 6.878, "beta": 126.03}, "sites": [["Cu", "4b", 0, 0.2373, 0], ["Cd", "2a", 0.4943, 0, 0.4776], ["Si", "2a", 0.9767, 0, 0.4798], ["Te", "2a", 0.3524, 0, 0.7599], ["Se", "2a", 0.8913, 0, 0.7448], ["Se", "4b", 0.3576, 0.2779, 0.2237]], "relaxed_in": "r²SCAN", "starting_structure": "a calculated one from the Open Quantum Materials Database"}, "values": {"host_band_gap_eV": 1.37, "stable_charges": [1, 0], "transition_levels": [{"charges": "+1/0", "above_valence_band_eV": 1.36, "below_conduction_band_eV": 0.01, "kind": "shallow donor"}]}, "ground_state": {"method": "r²SCAN", "program": "our DFT code", "energy_above_hull_meV_per_atom": 21, "magnetic_order": "none"}, "notes_on_the_results": {"notes": ["VASP then ran HSE06 on three of the defect's structures and on the perfect cell, with the atoms held. Those are the states that were stable in r²SCAN or might become so, and the hybrid hasn't tested any other charge. The valence-band top is the perfect cell's highest level, moved by r²SCAN's step from its k-point to the true top, and the gap of 1.4 eV is HSE06's by our DFT code. These values leave out spin–orbit coupling, which narrows the ground state's gap by 0.06 eV.", "As the Fermi level rises through the gap, the defect's charge goes from +1 to 0. (+1/0) is shallow: no deeper state of its electron was found, and a hydrogen-like model with a calculated band mass of 0.13 free-electron masses binds it by roughly 0.013 eV. No negative state was found to be stable in the gap (though the crossing (+1/−1) lies only 0.22 eV inside the conduction band).", "Counting from the valence-band top, the study from r²SCAN's energies, in the same gap, has (+1/0) shallow, about 0.013 eV from the conduction-band bottom by a hydrogen-like model.", "At a charge of +1, it has 1 Si at 1.61 Å, where Se had 1 Si at 2.32 Å, 2 Cu at 2.43 Å and 1 Cd at 2.69 Å (of which 2 Cu are now 3.49 to 3.64 Å away and 1 Cd is now 3.57 Å away), and lies 0.8 Å off the site, and 2 Cu atoms have moved 0.6 to 0.7 Å away from the defect's site.", "In HSE06 some of the charge is in a band at a charge of 0, so that state is left out.", "These further numbers aren't settled. A state at a charge of 0 isn't counted, since some of the charge is in a band. If it is counted, then by HSE06's own states, at +1, 0 and −1, (+1/0) lies 0.60 eV inside the conduction band. The energy of so spread an electron depends on the cell. At its one k-point, the perfect crystal's lowest empty level lies 0.85 eV above the conduction-band bottom, and the electron gains up to 0.11 eV by exchange with itself."]}, "run_times": {"this_property": ["Our DFT code, r²SCAN single point (8 atoms, 60 k-points): 6 s on 4 vCPUs (AMD EPYC 9R45).", "Our DFT code, HSE06 single point with band energies (8 atoms, 75 k-points, bands at 3 k-points): 87 s on 16 vCPUs (Intel Xeon 6975P-C).", "Our DFT code, r²SCAN single point with band energies (8 atoms, 5×5×5 k-mesh, bands at 4 k-points): 13 s on 4 vCPUs (Intel Xeon 6975P-C).", "Our DFT code, r²SCAN DFPT Γ-point phonons, permittivity and Born charges with their ground state (8 atoms, 200 k-points, further k-points of its own for the field's response): 3.0 min on 16 vCPUs (AMD EPYC).", "pydefect, finite-size charge corrections, 13 runs: 2 to 3 s each on 4 vCPUs (AMD EPYC), summing to 32 s.", "Its runs, timed or not, include those on the perfect crystal, and the semilocal search for the defect's structures."]}}